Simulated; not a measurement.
{"formula": "ScPO4", "space_group": "I4_1/amd", "property": "relaxed structure and ground state", "method": {"name": "MS2", "program": "VASP 6.6.1", "in_general": "The crystal is relaxed with density functional theory in VASP, a plane-wave PAW code, using MS2, a meta-GGA functional, with spin. DFT starts from a learned potential's guess (PET-MAD or PET-OMat) where that lies near the starting structure, and from the starting structure too where the guess goes far. A few collinear magnetic orders are tried wherever a moment survives, and the relaxation keeps the starting symmetry unless such an order lowers it. All this is at 0 K, for perfectly ordered crystals, without zero-point energy, spin–orbit coupling, a Hubbard U or long-range dispersion forces. VASP gives the energies, forces and stresses, and our own optimiser moves the atoms and the cell, with the stress corrected for the finite cutoff. In our tests, runs on one structure settled in states up to 0.17 eV per atom apart, and volumes were up to 8% too small."}, "values": {"volume_Å3_per_atom": 10.49, "density_g_per_cm3": 3.69, "formation_energy_eV_per_atom": -3.022, "band_gap_eV": 5.17, "least_direct_gap_eV": 5.42, "magnetic_order": "none"}, "structure": {"origin_choice": 2, "cell": {"a": 6.6, "c": 5.778}, "sites": [["Sc", "4a", 0, 0.75, 0.125], ["P", "4b", 0, 0.25, 0.375], ["O", "16h", 0, 0.0703, 0.2058]], "relaxed_in": "MS2", "starting_structure": "a measured one from the Crystallography Open Database", "before_relaxation": {"space_group": "I4_1/amd", "origin_choice": 2, "cell": {"a": 6.589, "c": 5.806}, "sites": [["Sc", "4a", 0, 0.75, 0.125], ["P", "4b", 0, 0.25, 0.375], ["O", "16h", 0, 0.07, 0.2067]]}}, "measured": ["Measured at an unlisted temperature: a = 6.589 Å and c = 5.806 Å (Bernhard et al., American Mineralogist 83, 625, 1998; COD 9001949). The relaxed volume is 0.1% smaller. In the measured cell, the relaxed fractional coordinates put every atom within 0.01 Å of its measured place."], "notes_on_the_results": {"notes": ["Relaxed ScPO₄: space group I4_1/amd, 12 atoms in the primitive cell, 10.49 Å³ per atom, 3.69 g/cm³", "Neighbours: Sc has 8 O (4 at 2.16 and 4 at 2.25 Å) [distorted ScO₈ triangular dodecahedron]. P has 4 O at 1.54 Å. O has 1 P at 1.54 Å and 2 Sc at 2.16 and 2.25 Å. The shortest Sc–Sc distance is 3.60 Å.", "Formation energy: −3.022 eV per atom, from hcp Sc (space group P6_3/mmc, ferromagnetic in MS2, unlike the real metal), black P (space group Cmce; measured enthalpies usually start from red P or else from white P, which lies higher) and O₂ molecules.", "Magnetism: no moments survive from a start with parallel spins.", "Band gap (MS2): 5.17 eV, indirect, from Γ to a point near k = (0.44, 0.44, 0). The least direct gap is 5.42 eV, at Γ. Here k is in the reciprocal axes of the conventional cell."]}, "run_times": {"this_calculation": ["VASP, MS2 single point, 2 runs (12 atoms): 94 s (45 k-points, spin-polarised, light settings) and 1.7 min (192 k-points) on 4 vCPUs (AMD EPYC).", "The learned potential PET-OMat, finite-difference Hessian to precondition DFT's relaxation (12 atoms): 9 s on 4 vCPUs (Intel Xeon).", "VASP, MS2 relaxation (12 atoms, 45 k-points, 3 steps): 2.3 min on 4 vCPUs (AMD EPYC).", "VASP, MS2 single point with band energies (12 atoms, 72 k-points, bands at 118 k-points): 7.8 min on 4 vCPUs (AMD EPYC).", "Together these used 54 vCPU-minutes."]}}